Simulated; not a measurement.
{"what": "the Ti 2p and O 1s XPS lines at a defect", "defect": "Ti in place of In", "passivant": "H", "place": "2.3 Å into the amorphous In₃GaZn₂O₈ from interface 1, amorphous In₃GaZn₂O₈ under amorphous Al₂O₃", "stack": "amorphous Al₂O₃ on amorphous In₃GaZn₂O₈", "model": "The clean cell has 270 atoms and is 11.0 × 11.0 Å in the plane. It repeats 15 Å of amorphous In₃GaZn₂O₈ and 12 Å of amorphous Al₂O₃, with no vacuum. The periodic stack has 15 Å of amorphous In₃GaZn₂O₈ and 12 Å of amorphous Al₂O₃, with two abrupt interfaces and no hydrogen. Both glasses were melted and quenched together, with walls to keep their cations from mixing, on the learned potential NEP89, and then annealed on the learned potential PET-MAD, while a restraint kept the layers from polarising along the normal. This one was chosen from 8 that r²SCAN relaxed, by their energies, gaps, built-in fields and odd coordinations. It was quenched as InGaZnO₄, and In then replaced half of the Ga, evenly in depth and on the sites with more neighbours. r²SCAN aged it by keeping whichever of 882 local disturbances lowered it, and relaxed its atoms and its period at a fixed area. The glass rearranged on that replacement, with atoms moving by up to 2.1 Å, so a site may have other neighbours than in the InGaZnO₄ stack. It is one model of many possible local structures.", "method": "XPS binding energies by ΔSCF in VASP 6.6.1, with plane waves to 420 eV and PAW potentials, in the screened hybrid HSE06, the meta-GGA r²SCAN and the GGA PBEsol, each self-consistent. A binding energy is the total energy with one core electron taken from one atom, less the ground state's, with the atoms held. The valence electrons relax about the hole. The hole is spherical and has no spin, and the other core electrons are frozen, so there are no multiplets, spin–orbit splittings, satellites or widths. The structures were relaxed beforehand in our DFT code's HSE06. The runs have the one k-point (¼, ¼, ¼). The electron leaves the cell, and the hole's periodic images are removed by this study's own solution of Komsa and Pasquarello's model, with the layers' calculated optical permittivities. That leaves a lone hole at its nearest interface, with the thick layer on each side going on for ever, and with any layer of under 8.5 Å between them as it is. No layer has free carriers. The defect has the lowest form that a search found near its site, from starts that were built by rule or proposed by learned potentials. It's named as it was built, and its bonds show what it became. Only a few of the added and near atoms have a hole. Most near ones were picked for a bond to an added atom or for the largest change of their potential in our DFT code, so they aren't typical. Each charge has the spin that a search for lower electronic states found in our DFT code, and keeps it with the hole. Of the charges that stayed at the defect, those given are up to three that HSE06 has lowest as the Fermi level crosses the upper half of the gap of amorphous In₃GaZn₂O₈, with the one at its top, and the neutral one of a bare O vacancy. None under −4 was tried, and those over +4 only for some impurities and added protons. The defect's own images are removed by that model too, with static permittivities, and its cell is lined up with the clean stack at the far atoms. The PAW files are Al_GW, Ga_d, H, In_d, O, Ti_sv and Zn. VASP's warning from BRMIX comes once, as a charged cell's run starts from neutral atoms' densities, and is harmless there. Where mixing didn't settle, a run went on by direct minimisation, and any error from FEXCP is that first try's.", "known_errors": "Against measurements, this study's HSE06 values (r²SCAN's at metals) were off on average by 0.32 eV (28.4%) in 55 shifts of atoms at interfaces or defects (with the right sign in 50 of the 51 of 0.3 eV or more), 0.33 eV (12.1%) in 16 shifts between layers (with the right sign in 16 of the 16 of 0.3 eV or more) and 0.42 eV (42% of a typical shift of 1 eV) in 38 lines counted from another element's or from a metal's Fermi level. Our marks are 25% with nine right signs in ten for each of the first two groups, and 0.5 eV for the third. By those, the first misses. Without GeO₂'s values, whose miss led us to change Ge's PAW file, the first group was 0.29 eV (26.6%) off, and the first misses. 49 more measured values have no calculated one. A measured peak's assignment to a bonding is itself often inferred, and some were measured on another shell, as Ga's and Ge's 3d. Of the shifts in the first two groups, O's 12 were 0.50 eV (32.1%) off. As a test of the frozen core, HSE06's shifts between gas molecules were set against all-electron ΔSCF in PySCF: Ti 2p was, in one shift, 0.29 eV (7%) too large; O 1s was, on average over 15 shifts, 0.02 eV (1%) off. In r²SCAN, a cell of twice the area moved six shifts in three clean stacks by up to 0.04 eV (4% of a shift of 1 eV), and a 4 × 4 mesh of k-points by up to 0.01. A shift between two layers includes this model's interface dipole. Its error can only be judged from the band offsets, which have the functional's own error too. Over this study's defects the size checks average 0.02, 0.03 and 0.07 eV at charges 0, ±1 and ±2 (about 9, 3 and 6% of the initial-state changes), though far-reaching forms have none. At ±3 and ±4, where few have one, the correction for the defect's images averages 0.4 eV (25%). No higher charge has one, so those are the least sure. ", "notes": ["A hole and its periodic images can pull an empty level under the filled ones, and the lowest state then has electrons in that level, which sudden photoemission need not put there. Where that happened or was likely, or the run didn't settle, the value is instead that of the state which direct minimisation reaches from the ground state's orbitals, with no empty bands, of which VASP warns. That is so in r²SCAN and PBEsol for Ti271 in charge +2."], "conventions": "A shift is positive where the binding energy is higher, and counts from a layer's mean line in the clean stack: O 1s from that of the amorphous In₃GaZn₂O₈ and O 1s from that of the amorphous Al₂O₃. A mean line is that of the layer's regular inner atoms, with their mean initial state and the mean screening of up to three of them. A shift's initial-state part is that of the core's Kohn–Sham level in the ground state, and its final-state part is the rest, which comes from how the hole is screened. Where both layers have an element, each atom's shift counts from the layer in which it lies. No shift between the two layers is given, since this model's interface dipole is probably far from a real stack's. Each binding energy is calculated as a difference from the same line in a gas, and put on an absolute scale by the measured Ti 2p₃/₂ at 465.4 eV in TiCl₄ (as given in Kahk, Faraday Discuss., 236, 364, 2022) and O 1s at 539.9 eV in H₂O (as given in Huang, J. Chem. Theory Comput., 20, 7990, 2024). A shift uses no measured value. The valence edge of amorphous In₃GaZn₂O₈ is its bulk's, at the layer's middle in the clean stack, in each functional's own bands, and a crystal's includes spin–orbit coupling. Its distance from this cell's last filled level is our DFT code's, with r²SCAN's for PBEsol. A measurement from the Fermi level is higher by that level's height over the edge. An IAO charge is an atom's charge in our DFT code's intrinsic atomic orbitals, in HSE06, without the hole. Atoms keep their numbers in the clean stack. A depth counts from the plane that divides two layers, which an interface's own atoms can lie on either side of. Interface 1 is amorphous In₃GaZn₂O₈ under amorphous Al₂O₃. Interface 2 is amorphous In₃GaZn₂O₈ over amorphous Al₂O₃. Added atoms follow the last. A change is an atom's binding energy with the defect, less its own in the clean stack. Places in Å count from the defect's centre, with z across the layers.", "mean_lines_of_the_clean_stack": [{"line": "O 1s", "layer": "amorphous In₃GaZn₂O₈", "inner_atoms": 47, "of_which_a_hole_counts_in_the_mean": 3, "shift_eV": "the zero", "O 1s binding energy from the valence edge of amorphous In₃GaZn₂O₈, eV": {"HSE06": 527.79, "r²SCAN": 528.61, "PBEsol": 528.94}, "standard_deviation_of_their_initial_state_shifts_in_PBEsol_eV": 0.36, "slope_of_the_layer's_initial_state_shifts_along_z_in_PBEsol_eV_per_nm": 0.07, "part of the line that is screening by the other layers, in the continuum model, eV": 0.03}, {"line": "O 1s", "layer": "amorphous Al₂O₃", "inner_atoms": 37, "of_which_a_hole_counts_in_the_mean": 3, "shift_eV": "the zero", "standard_deviation_of_their_initial_state_shifts_in_PBEsol_eV": 0.4, "slope_of_the_layer's_initial_state_shifts_along_z_in_PBEsol_eV_per_nm": 0.36, "part of the line that is screening by the other layers, in the continuum model, eV": -0.06}], "the_same_atoms_in_the_clean_stack": [{"atom": "O216", "place": "0.4 Å into the amorphous In₃GaZn₂O₈ from interface 1", "bonds_angstrom": {"Ga11": 1.858, "Al179": 1.869, "Zn47": 1.929}, "bond_angles_degrees": [93, 115, 151], "iao_charge": -1.0, "O 1s shift, eV": {"HSE06": 0.09, "r²SCAN": 0.13, "PBEsol": 0.13}, "parts_of_PBEsol's_shift_eV": {"initial_state": -0.56, "final_state": 0.69}}, {"atom": "O268", "place": "0.6 Å into the amorphous In₃GaZn₂O₈ from interface 1", "bonds_angstrom": {"Al180": 1.864, "In3": 2.025, "In12": 2.167}, "bond_angles_degrees": [96, 99, 141], "iao_charge": -0.87, "O 1s shift, eV": {"HSE06": -0.38, "r²SCAN": -0.37, "PBEsol": -0.37}, "parts_of_PBEsol's_shift_eV": {"initial_state": -0.73, "final_state": 0.36}}], "with_the_defect": [{"charge": "+2", "net_spin_moment_mu_B": 0, "Fermi levels at which our DFT code's HSE06 has it lowest of the charges that stayed at the defect, in eV over the valence edge of amorphous In₃GaZn₂O₈ where that layer comes nearest, in a gap of 2.26 eV": [0.0, 2.26], "place": "1.9 Å into the amorphous In₃GaZn₂O₈ from interface 1", "new_bonds_angstrom": {"Ga11–O264": 2.06, "Zn44–O104": 2.05, "O74–Ti271": 1.91, "O103–Ti271": 1.99, "O138–Ti271": 1.88, "O216–H272": 0.97, "O266–Ti271": 2.08, "O268–Ti271": 1.74}, "broken_bonds_angstrom": {"Zn44–O264": 2.58}, "atoms_with_a_hole": [{"atom": "Ti271", "which": "added", "place": "2.3 Å into the amorphous In₃GaZn₂O₈ from interface 1", "bonds_angstrom": {"O268": 1.744, "O138": 1.883, "O74": 1.911, "O103": 1.986, "O266": 2.083}, "iao_charge": 1.52, "Ti 2p₃/₂ binding energy from the valence edge of amorphous In₃GaZn₂O₈, eV": {"HSE06": 456.07, "r²SCAN": 456.62, "PBEsol": 456.81}}, {"atom": "O216", "which": "bonded to the added H", "place": "0.6 Å into the amorphous In₃GaZn₂O₈ from interface 1", "bonds_angstrom": {"H272": 0.968, "Al179": 2.085, "Zn47": 2.085, "Ga11": 2.124}, "iao_charge": -0.84, "O 1s shift, eV": {"HSE06": 2.48, "r²SCAN": 2.47, "PBEsol": 2.27}, "parts_of_PBEsol's_shift_eV": {"initial_state": 1.18, "final_state": 1.09}, "change_eV": {"HSE06": 2.39, "r²SCAN": 2.35, "PBEsol": 2.13}, "parts_of_PBEsol's_change_eV": {"initial_state": 1.74, "final_state": 0.39}}, {"atom": "O268", "which": "bonded to the added Ti", "place": "0.7 Å into the amorphous In₃GaZn₂O₈ from interface 1", "bonds_angstrom": {"Ti271": 1.744, "Al180": 1.972, "In12": 2.444}, "bond_angles_degrees": [90, 93, 149], "iao_charge": -0.7, "O 1s shift, eV": {"HSE06": 0.61, "r²SCAN": 0.57, "PBEsol": 0.47}, "parts_of_PBEsol's_shift_eV": {"initial_state": 0.34, "final_state": 0.13}, "change_eV": {"HSE06": 0.99, "r²SCAN": 0.94, "PBEsol": 0.84}, "parts_of_PBEsol's_change_eV": {"initial_state": 1.06, "final_state": -0.22}}], "near_atoms_angstrom": {"O266": [0.94, 0.95, -1.4], "H272": [0.56, -1.92, 0.35], "Ti271": [-0.56, 1.93, -0.34], "O103": [-1.68, 0.76, -1.5], "O268": [-1.33, 1.7, 1.21], "O216": [0.69, -2.0, 1.3], "O246": [-1.99, -1.59, 0.13], "Zn47": [-1.23, -1.37, 1.79], "O138": [0.98, 2.84, 0.22], "O85": [-0.26, -2.39, -1.89], "O112": [2.98, -1.22, -0.14], "Al179": [2.71, -1.56, 1.56], "O74": [-1.35, 3.62, -0.75], "Zn43": [1.07, -3.94, -1.75], "Ga11": [1.11, -4.06, 1.58], "O193": [0.44, -4.55, -0.04], "Zn44": [0.64, 4.61, -0.34], "In12": [-2.55, 3.8, 0.92], "O106": [2.77, -3.31, 1.87]}, "PBEsol's initial-state changes of the near atoms' lines, with no hole, eV": {"O266 1s": 0.41, "O103 1s": 0.34, "O268 1s": 1.06, "O216 1s": 1.74, "O246 1s": 0.34, "Zn47 2p": 0.57, "O138 1s": 0.65, "O85 1s": 0.37, "O112 1s": 0.4, "Al179 2p": 0.49, "O74 1s": 0.76, "Zn43 2p": 0.3, "Ga11 2p": 0.46, "O193 1s": 0.39, "Zn44 2p": 0.68, "In12 3d": 0.72, "O106 1s": 0.38}}], "agreement_of_the_functionals_on_the_changes": {"margin": 0.1, "all methods": {"on_each_atom's_sign": {"agree": 2, "disagree": 0}, "on_each_pair's_order": {"agree": 1, "disagree": 0}}, "r²SCAN against HSE06": {"on_each_atom's_sign": {"agree": 2, "disagree": 0}, "on_each_pair's_order": {"agree": 1, "disagree": 0}, "mean_difference": -0.045, "mean_absolute_difference_as_percent_of_the_mean_size": 2.7, "mean_absolute_difference_in_changes_between_atoms_as_percent_of_their_mean_size": 0.7}, "PBEsol against HSE06": {"on_each_atom's_sign": {"agree": 2, "disagree": 0}, "on_each_pair's_order": {"agree": 1, "disagree": 0}, "mean_difference": -0.205, "mean_absolute_difference_as_percent_of_the_mean_size": 12.1, "mean_absolute_difference_in_changes_between_atoms_as_percent_of_their_mean_size": 7.9}}, "median minutes for one hole on 32 CPUs, with each functional starting from the last one's orbitals": {"PBEsol": 5.8, "r²SCAN": 6.0, "HSE06": 56.9}, "run_times": ["single points of the ground state in VASP, in PBEsol, then r²SCAN, then HSE06, 2 runs (270 to 271 atoms): 4,388 to 5,388 s each on 32 vCPUs (AMD EPYC).", "single points with a core hole in VASP, in PBEsol, then r²SCAN, then HSE06, 11 runs (270 to 271 atoms): 2,311 to 9,837 s each on 32 vCPUs (AMD EPYC, Intel Xeon).", "single points with a core hole in VASP, in PBEsol, then r²SCAN (271 atoms): 3,696 s on 32 vCPUs (AMD EPYC).", "single points with a core hole and no empty bands in VASP, from PBEsol's ground state, in PBEsol, then r²SCAN (271 atoms): 1,156 s on 32 vCPUs (AMD EPYC)."]}